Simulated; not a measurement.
{"formula": "Y3Pd7Ag2", "space_group": "R-3m", "property": "relaxed structure and formation energy", "method": {"name": "r²SCAN", "program": "dft", "known_error": "On alloys and other crystals with few anions or none in our tests, it missed measured formation enthalpies by 0.05 eV per atom and volumes by 1.5% on average. Its competing phases and elements may have used any of our builds. Put on one zero, their energies agreed within 0.13 meV per atom in nine of ten, but about one magnetic run in fifty ended in another state."}, "notes": ["The hull is built from a list of measured and predicted phases of these elements, in the same method. Most of those were relaxed by a learned potential and then loosely by DFT, which in a few left the potential's cell as it was.", "In our tests the cohesive energies of 22 transition metals missed by 0.4 eV per atom on average, and a compound carries its elements' errors in proportion.", "The states at the Fermi level are averaged over about 0.1 eV.", "A label such as Y1 counts that element's sites, in the structure's order.", "The formation energy is relative to hcp Y (ferromagnetic in r²SCAN, unlike the real metal; the moments lower that metal by about 40 meV per Y atom), fcc Pd (ferromagnetic in r²SCAN, unlike the real metal; the moments lower that metal by about 10 meV per Pd atom) and fcc Ag.", "Our list of phases has no other structure of this formula, so none was compared."], "structure": {"cell": {"a": 5.41, "c": 26.435}, "sites": [["Y", "3a", 0, 0, 0], ["Y", "6c", 0, 0, 0.1382], ["Pd", "3b", 0, 0, 0.5], ["Pd", "18h", 0.1645, 0.8355, 0.2474], ["Ag", "6c", 0, 0, 0.3338]], "relaxed_in": "r²SCAN", "before_relaxation": {"source": "a guess, made by putting other elements into a known structure and scaling its cell", "space_group": "R-3m", "cell": {"a": 5.508, "c": 26.038}, "sites": [["Y", "3a", 0, 0, 0], ["Y", "6c", 0, 0, 0.1393], ["Pd", "3b", 0, 0, 0.5], ["Pd", "18h", 0.1657, 0.8343, 0.2542], ["Ag", "6c", 0, 0, 0.3333]]}}, "values": {"formation_energy_eV_per_atom": -0.636, "energy_above_hull_meV_per_atom": 153, "cohesive_energy_eV_per_atom": 4.54, "band_gap_eV": 0.0, "states_at_fermi_level_per_eV_per_atom": 0.39, "unenhanced_sommerfeld_coefficient_mJ_per_K2_per_mol_of_atoms": 0.93, "density_g_per_cm3": 9.13, "volume_Å3_per_atom": 18.61, "magnetic_order": "none", "dimensions_of_bonding": 3, "is_polar": false, "nearest_neighbours_Å": {"Pd–Pd": 2.66, "Pd–Ag": 2.76, "Y–Pd": 3.04, "Y–Ag": 3.12}, "neighbours": {"Y1": "6 Ag at 3.12 Å, 12 Pd at 3.53 Å and 2 Y at 3.65 Å", "Y2": "12 Pd (6 at 3.04, 3 at 3.21 and 3 at 3.27 Å) and 4 Y (3 at 3.47 and 1 at 3.65 Å)", "Pd1": "6 Pd at 2.66 Å and 6 Y at 3.21 Å [icosahedron]", "Pd2": "5 Pd (1 at 2.66, 2 at 2.67 and 2 at 2.74 Å), 2 Ag at 2.76 Å and 5 Y (2 at 3.04, 1 at 3.27 and 2 at 3.53 Å) [icosahedron]", "Ag": "6 Pd at 2.76 Å, 3 Y at 3.12 Å and 3 Ag at 3.12 Å"}, "lowest_mixture_of_other_formulas": [{"formula": "Y2Pd5Ag", "space_group": "Pbam", "share_of_atoms": 0.921, "formation_energy_eV_per_atom": -0.826, "structure_is_by_analogy": true}, {"formula": "Y14Ag51", "space_group": "P-6", "share_of_atoms": 0.056, "formation_energy_eV_per_atom": -0.239, "structure_is_from": "the Materials Project"}, {"formula": "YPdAg", "space_group": "Cmcm", "share_of_atoms": 0.023, "formation_energy_eV_per_atom": -0.641, "structure_is_from": "Alexandria"}], "energy_above_that_mixture_meV_per_atom": 153}, "notes_on_the_results": {"notes": ["DFT reaches this structure both by itself and after a learned potential has taken the relaxation's first steps. No distortion of lower symmetry was looked for, except any that an order of spins or orbitals brings, so the crystal may be unstable against one.", "No lower state came from starting with parallel or opposed spins."]}, "run_times": {"relaxation_and_ground_state": ["The learned potential PET-MAD, first guess at the structure, which DFT may not use (12 atoms): 17 s on 4 vCPUs (AMD EPYC).", "r²SCAN single point, 10 runs (12 atoms): from 7 s (196 k-points, light settings) to 25 s (196 k-points, spin-polarised, light settings) on 4 vCPUs (AMD EPYC), summing to 2.5 min.", "r²SCAN single point, 3 runs (24 atoms, spin-polarised, light settings): from 13 s (98 k-points) to 48 s (100 k-points) on 16 vCPUs (AMD EPYC), summing to 74 s.", "r²SCAN relaxation (12 atoms, 196 k-points, 5 steps): 10 s on 16 vCPUs (AMD EPYC).", "r²SCAN relaxation (12 atoms, 64 k-points, 5 steps): 12 s on 4 vCPUs (AMD EPYC).", "r²SCAN single point with band energies (12 atoms, 242 k-points, bands at 98 k-points): 11 s on 16 vCPUs (AMD EPYC).", "Together these used 37 vCPU-minutes."]}}